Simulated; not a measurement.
{"formula": "Sc4Mg", "space_group": "I4/m", "property": "orbital make-up of the electronic states", "method": {"name": "r²SCAN, with Löwdin's projections of the states", "program": "our DFT code", "known_error": "In our tests on 61 crystals, our DFT code and VASP agreed within 0.05 eV on a centre and 1 point on a share nine times in ten, but another choice of orbitals often changes a share by 10 to 60% of itself, and typically moves a centre by 0.1 eV, or by 0.3 for an early metal's d and 0.7 for a metal's p."}, "notes": ["Our DFT code projects the states on free atoms' orbitals, made orthogonal by Löwdin's method, and our own script averages over energy, so counts and shares are approximate.", "A shell's centre is the mean energy of the middle 80% of its filled states, over all its element's atoms, and its marks are the means around their 10% and 90% points. Its count includes its share of the bonds, so a formally empty shell has one too.", "Energies are from the Fermi level, and states are counted down to −17 eV. A shell may have gaps between its marks, so its centre is a mean and needn't be a level. Weight in a distant band can pull a mark far out, and the centre too.", "Densities of states are of both spins, and are converged to about 5%, except beside narrow peaks and in dips. Those at the Fermi level are averaged over about 0.1 eV, so beside a steep edge they take in its tail.", "The rest of the states lies in shells that aren't named, such as most elements' outer s, or in no orbital, as between the atoms. Most metals' empty p shells aren't projected on, so their neighbours' counts and shares take in part of that weight.", "The d shell of Sc is wide enough to take in part of the neighbours' states, so its weight in the filled states and at the Fermi level can be too high.", "The remaining notes are on the crystal's structure and ground state.", "r²SCAN can give a metal moments that are too large, or that the real one lacks, and can choose the wrong order."], "caution": "The crystal's structure or ground state is in some doubt; see the notes after the results.", "structure": {"cell": {"a": 7.384, "c": 4.533}, "sites": [["Sc", "8h", 0.1957, 0.3946, 0], ["Mg", "2a", 0, 0, 0]], "relaxed_in": "r²SCAN", "starting_structure": "a calculated one from the Alexandria database"}, "values": {"filled_shells": {"Sc 3d": {"electrons_per_atom": 1.9, "centre_eV": -0.83, "lower_mark_eV": -2.1, "upper_mark_eV": -0.2}}, "states_at_the_fermi_level_per_eV_per_atom": 0.87, "mean_states_per_eV_per_atom_in_ranges_from_the_fermi_level": {"−1.5 to 0 eV": 1.08, "−0.3 to 0 eV": 1.11, "0 to 0.3 eV": 0.98, "0 to 1.5 eV": 1.32}, "shares_at_the_fermi_level_percent": {"Sc 3d": 80, "the rest": 20}, "states_at_the_fermi_level_per_eV_per_atom_of_its_element": {"Sc 3d": 0.87}}, "ground_state": {"method": "r²SCAN", "program": "our DFT code", "energy_above_hull_meV_per_atom": 67, "magnetic_order": "ferromagnetic"}, "notes_on_the_results": {"notes": ["Within 1.5 eV of the Fermi level the density of states, per eV and atom and averaged over about 0.1 eV, is highest (1.84) at +1.25 eV. Within 1.5 eV of the Fermi level it is lowest (0.62) at the lower end of that range.", "The remaining notes are on the crystal's structure and ground state.", "Another structure of this formula, one from Alexandria in space group I4/mmm, lies 39 meV per atom below the crystal."]}, "run_times": {"this_property": ["Our DFT code, r²SCAN single point with density of states (5 atoms, 9×9×9 k-mesh, 17×17×17 k-mesh for the density of states, spin-polarised): 59 s on 16 vCPUs (Intel Xeon)."]}}